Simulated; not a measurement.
{"formula": "GaSb0.889P0.111", "space_group": "F-43m", "property": "random alloy", "of": {"alloy": "GaSb1-xPx", "x": 0.111}, "method": {"name": "r²SCAN+rVV10 on a special quasirandom cell of 90 atoms, at 0 K and without the entropy of mixing; the gap is HSE06's without spin–orbit coupling, self-consistent on one k-point, plus what a dense mesh adds in the end members, and with degenerate band edges averaged", "program": "The DFT code, and icet 4.0 for the arrangement", "known_error": "In our tests on 14 alloys of tetrahedral semiconductors, the gap (with spin–orbit coupling, where that was calculated) was on average 0.2 eV narrower than the measured one (mostly at low temperature); and outside the nitrides the bowing was on average 0.1 eV off, and usually too small."}, "notes": ["A point with no name holds a band edge of an end member, and in the alloy may lie on a valley's slope.", "The distances are means over each shared site's 4 nearest atoms.", "Our list of phases has no other structure of this formula, so none was compared.", "Coordinates of k are in the reciprocal axes of the conventional cell."], "values": {"band_gap_eV": 0.91, "band_gap_with_spin_orbit_eV": 0.72, "gap_type": "direct", "valence_top_at": "Γ", "conduction_bottom_at": "Γ", "gaps_to_the_conduction_edge_at_other_points_eV": {"L": 1.09, "near k = (0.35, 0.35, 0.35)": 1.26, "near k = (0.85, 0, 0)": 1.39}, "bowing_at_this_x_eV": 1.86, "end_members_gaps_in_this_structure_eV": {"GaSb": 0.87, "GaP": 2.25}, "mixing_energy_meV_per_atom": 19.0, "interaction_parameter_eV_per_shared_site": 0.385, "formation_energy_eV_per_atom": -0.222, "density_g_per_cm3": 5.5, "volume_Å3_per_atom": 27.38, "volume_above_vegards_law_percent": -0.1, "mean_nearest_neighbour_distances_Å": {"Ga–Sb": 2.64, "Ga–P": 2.42}}, "structure": {"cell": {"a": 6.028}, "sites": [["Ga", "4a", 0, 0, 0], [{"Sb": 0.889, "P": 0.111}, "4c", 0.25, 0.25, 0.25]], "relaxed_in": "r²SCAN+rVV10", "starting_structure": "one between the relaxed GaSb and GaP, both begun in the structure of GaSb, which is a calculated one from the Materials Project"}, "ground_state": {"method": "r²SCAN+rVV10", "program": "dft", "energy_above_hull_meV_per_atom": 19}, "notes_on_the_results": {"notes": ["The gap with spin–orbit coupling is HSE06's, less the 0.19 eV that the coupling takes from r²SCAN+rVV10's gap in this cell.", "The bowing is of the gap at Γ, which is 0.87 eV in GaSb and 2.87 in GaP.", "The structure is the supercell's average, in GaSb's symmetry, and the atoms lie up to 0.28 Å from its sites. A learned potential took the relaxation's first steps, and DFT finished it.", "The formation energy is relative to α-Ga, rhombohedral Sb and black P (measured enthalpies start from red P or else from white P, which lies higher)."]}, "run_times": {"this_property": ["r²SCAN+rVV10 single point, 7 runs (2 atoms): from 2 s (6×6×6 k-mesh) to 8 s (9×9×9 k-mesh) on 4 vCPUs, summing to 34 s.", "r²SCAN+rVV10 relaxation, 2 runs (2 atoms, 4 steps): 3 s (6×6×6 k-mesh) and 8 s (7×7×7 k-mesh) on 4 vCPUs.", "r²SCAN+rVV10 relaxation (90 atoms, 2×2×2 k-mesh, 4 steps): 11 min on 16 vCPUs (AMD EPYC).", "r²SCAN+rVV10 single point with band energies, 7 runs (2 atoms): from 1 s (6×6×6 k-mesh, bands at 8 k-points) to 14 s (7×7×7 k-mesh, bands at 83 k-points) on 4 vCPUs, summing to 29 s.", "r²SCAN+rVV10 single point with band energies (90 atoms, 1 k-point, bands at 16 k-points): 14 min on 16 vCPUs (AMD EPYC).", "r²SCAN+rVV10+SOC single point with band energies, 4 runs (2 atoms): from 7 s (6×6×6 k-mesh, bands at 8 k-points) to 12 s (6×6×6 k-mesh, with a search for the band edges) on 4 vCPUs, summing to 35 s.", "r²SCAN+rVV10+SOC single point with band energies (90 atoms, 1 k-point, bands at 1 k-point): 14 min on 32 vCPUs (AMD EPYC).", "The learned potential PET-MAD, first guess at the structure, which DFT may not use (2 atoms): 12 s on 4 vCPUs (AMD EPYC).", "The learned potential PET-MAD, relaxations of the shaken end members, with the choice of their supercell (90 atoms): 49 s on 4 vCPUs (AMD EPYC).", "HSE06 single point with band energies, 4 runs (2 atoms, bands at 5 k-points): from 5 s (6×6×6 k-mesh) to 16 s (45 k-points) on 16 vCPUs (AMD EPYC), summing to 43 s.", "icet and the learned potential PET-MAD, search for a special quasirandom structure, and its relaxation to start DFT from (90 atoms): 38 s on 4 vCPUs (AMD EPYC).", "HSE06 single point with unfolded bands (90 atoms, 1 k-point, bands at 5 k-points): 78 min on 32 vCPUs (Intel Xeon).", "Together these used 56 vCPU-hours.", "Of these, the runs added for a random alloy's supercell used 56 vCPU-hours.", "Its runs, timed or not, include those on its pure end members."]}}